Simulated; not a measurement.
{"formula": "TmPtSn", "space_group": "P-62m", "property": "Bader charges", "method": {"name": "r²SCAN, with Bader's analysis of the density", "program": "our DFT code", "known_error": "In our tests on ten compounds of lanthanides with 4f in the core, our DFT code's charge on the lanthanide was 0.03 to 0.08 e higher than VASP's, and no other element's differed by more."}, "notes": ["Sites are numbered by element in the order of the structure's list, and are given only where an element's atoms differ by 0.05 e or more.", "A Bader charge is not an oxidation state: in a salt it's usually smaller, and in an alloy it also counts how the atoms share the space.", "Our own script averages the atoms' charges, and gives any maximum of the density on a bond between two like atoms of a non-metal or metalloid to those atoms.", "Electrons between the atoms, as in an electride, count as an atom's unless the density has a maximum there.", "The values leave out spin–orbit coupling.", "The remaining notes are on the crystal's structure and ground state.", "Tm is calculated as trivalent, with its 4f electrons held in the core, so their moment and levels are left out. Its PAW file is pslibrary's, regenerated with an added f projector that was set by agreement with VASP.", "The ground state's values with spin–orbit coupling are our DFT code's without it, plus the changes that VASP finds in r²SCAN, since our DFT code can't add it with our PAW files that hold 4f electrons in the core."], "caution": "The crystal's structure or ground state is in some doubt; see the notes after the results.", "structure": {"cell": {"a": 7.425, "c": 3.953}, "sites": [["Tm", "3f", 0.4036, 0, 0], ["Pt", "1a", 0, 0, 0], ["Pt", "2d", "1/3", "2/3", 0.5], ["Sn", "3g", 0.7391, 0, 0.5]], "relaxed_in": "r²SCAN", "starting_structure": "a calculated one from the Materials Project"}, "values": {"mean_charges_e": {"Tm": 1.69, "Pt": -1.78, "Sn": 0.09}, "charges_of_unlike_sites_e": {"Pt1": -1.61, "Pt2": -1.86}, "mean_basin_volumes_Å3": {"Tm": 15.2, "Pt": 26.2, "Sn": 21.6}}, "ground_state": {"method": "r²SCAN", "program": "our DFT code", "energy_above_hull_meV_per_atom": 0, "magnetic_order_without_4f_moments": "none"}, "notes_on_the_results": {"notes": ["The remaining notes are on the crystal's structure and ground state.", "Learned potentials relaxed some other structures of this formula and put them higher, and DFT didn't calculate them, so one may still be lower."]}, "run_times": {"this_property": ["Our DFT code, r²SCAN single point with Bader charges (9 atoms, 637 k-points): 41 s on 4 vCPUs (AMD EPYC)."]}}